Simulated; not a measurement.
{"series": "The ions of MoClₙ(CO), in the gas", "what_changes": "the number of Cl ligands, n", "about": "These values are gathered from the members' own records, and the series may have further members that aren't given here. A pair of members is compared in the methods that have both. The methods disagree on it if two put it in opposite orders, each by more than any stated margin, and it's otherwise too close to tell if one is within that margin. Signs are counted likewise. A percentage is null where the mean size is within the margin. Agreement between methods doesn't show that they're right.", "quantities": [{"quantity": "the vertical ionisation energy, in eV", "methods_and_checks": ["Single points in PySCF, in a triple-zeta basis with diffuse functions (quadruple zeta for CCSD(T)), on ωB97X-D3(BJ) structures, with a shared spin–orbit shift and, unless the value is vertical, zero-point energy. A member may never have been made. The check that follows covers only the members that are marked as within it. On 24 measured vertical ionisation energies of transition metals' compounds (d⁰ and d¹⁰ halides and oxides, metallocenes and two carbonyls), ωB97M-V is off by a mean of 0.22 eV (2.3%), which passes the limit of 5% that was set beforehand, as do its trends."], "members": [{"member": "Mo(CO)", "note": "It's within the check.", "ωB97M-V": 6.59, "PBE0-D3(BJ)": 6.81, "r²SCAN-D4": 6.89, "B2GP-PLYP-D3(BJ)": 6.63, "CCSD(T)": 6.69}, {"member": "MoCl(CO)", "ωB97M-V": 8.35, "PBE0-D3(BJ)": 8.52, "r²SCAN-D4": 8.68, "B2GP-PLYP-D3(BJ)": 8.43, "CCSD(T)": 8.52}, {"member": "MoCl2(CO)", "note": "The methods disagree on the spin of MoCl2(CO): the triplet is lower in B2GP-PLYP-D3(BJ), by up to 0.05 eV. The relaxed MoCl2(CO) is taken as the quintet in every method.", "ωB97M-V": 8.76, "PBE0-D3(BJ)": 8.73, "r²SCAN-D4": 8.57, "B2GP-PLYP-D3(BJ)": 8.61, "CCSD(T)": 8.64}], "agreement": {"margin": 0.05, "all methods": {"on_each_member's_sign": {"agree": 3, "disagree": 0}, "on_each_pair's_order": {"agree": 2, "disagree": 1}}, "PBE0-D3(BJ) against ωB97M-V": {"on_each_member's_sign": {"agree": 3, "disagree": 0}, "on_each_pair's_order": {"agree": 3, "disagree": 0}, "mean_difference": 0.12, "mean_absolute_difference_as_percent_of_the_mean_size": 1.8, "mean_absolute_difference_in_changes_between_members_as_percent_of_their_mean_size": 11.5}, "r²SCAN-D4 against ωB97M-V": {"on_each_member's_sign": {"agree": 3, "disagree": 0}, "on_each_pair's_order": {"agree": 2, "disagree": 1}, "mean_difference": 0.147, "mean_absolute_difference_as_percent_of_the_mean_size": 3.5, "mean_absolute_difference_in_changes_between_members_as_percent_of_their_mean_size": 24.0}, "B2GP-PLYP-D3(BJ) against ωB97M-V": {"on_each_member's_sign": {"agree": 3, "disagree": 0}, "on_each_pair's_order": {"agree": 3, "disagree": 0}, "mean_difference": -0.01, "mean_absolute_difference_as_percent_of_the_mean_size": 1.1, "mean_absolute_difference_in_changes_between_members_as_percent_of_their_mean_size": 10.6}, "CCSD(T) against ωB97M-V": {"on_each_member's_sign": {"agree": 3, "disagree": 0}, "on_each_pair's_order": {"agree": 3, "disagree": 0}, "mean_difference": 0.05, "mean_absolute_difference_as_percent_of_the_mean_size": 1.6, "mean_absolute_difference_in_changes_between_members_as_percent_of_their_mean_size": 13.4}}}, {"quantity": "the adiabatic ionisation energy, in eV", "methods_and_checks": ["Single points in PySCF, in a triple-zeta basis with diffuse functions (quadruple zeta for CCSD(T)), on ωB97X-D3(BJ) structures, with a shared spin–orbit shift and, unless the value is vertical, zero-point energy. A member may never have been made. Each ion has the lowest form that any start reached. Other isomers weren't searched for, and may lie lower. The check that follows covers only the members that are marked as within it. On 23 measured adiabatic ionisation energies of transition metals' compounds (small oxides, carbonyls, Cp compounds and three monofluorides), ωB97M-V is off by a mean of 0.22 eV (2.9%), which passes the limit of 5% that was set beforehand, as do its trends."], "members": [{"member": "Mo(CO)", "note": "It's within the check.", "ωB97M-V": 6.13, "PBE0-D3(BJ)": 6.46, "r²SCAN-D4": 6.64, "B2GP-PLYP-D3(BJ)": 6.22, "CCSD(T)": 6.28}, {"member": "MoCl(CO)", "ωB97M-V": 7.93, "PBE0-D3(BJ)": 8.08, "r²SCAN-D4": 8.16, "B2GP-PLYP-D3(BJ)": 7.97, "CCSD(T)": 8.05}, {"member": "MoCl2(CO)", "note": "The methods disagree on the spin of MoCl2(CO): the triplet is lower in B2GP-PLYP-D3(BJ), by up to 0.05 eV. The relaxed MoCl2(CO) is taken as the quintet in every method.", "ωB97M-V": 8.17, "PBE0-D3(BJ)": 8.19, "r²SCAN-D4": 8.14, "B2GP-PLYP-D3(BJ)": 8.08, "CCSD(T)": 8.17}], "agreement": {"margin": 0.05, "all methods": {"on_each_member's_sign": {"agree": 3, "disagree": 0}, "on_each_pair's_order": {"agree": 2, "disagree": 0, "too_close_to_tell": 1}}, "PBE0-D3(BJ) against ωB97M-V": {"on_each_member's_sign": {"agree": 3, "disagree": 0}, "on_each_pair's_order": {"agree": 3, "disagree": 0}, "mean_difference": 0.167, "mean_absolute_difference_as_percent_of_the_mean_size": 2.2, "mean_absolute_difference_in_changes_between_members_as_percent_of_their_mean_size": 15.2}, "r²SCAN-D4 against ωB97M-V": {"on_each_member's_sign": {"agree": 3, "disagree": 0}, "on_each_pair's_order": {"agree": 2, "disagree": 0, "too_close_to_tell": 1}, "mean_difference": 0.237, "mean_absolute_difference_as_percent_of_the_mean_size": 3.5, "mean_absolute_difference_in_changes_between_members_as_percent_of_their_mean_size": 26.5}, "B2GP-PLYP-D3(BJ) against ωB97M-V": {"on_each_member's_sign": {"agree": 3, "disagree": 0}, "on_each_pair's_order": {"agree": 3, "disagree": 0}, "mean_difference": 0.0133, "mean_absolute_difference_as_percent_of_the_mean_size": 1.0, "mean_absolute_difference_in_changes_between_members_as_percent_of_their_mean_size": 8.8}, "CCSD(T) against ωB97M-V": {"on_each_member's_sign": {"agree": 3, "disagree": 0}, "on_each_pair's_order": {"agree": 3, "disagree": 0}, "mean_difference": 0.09, "mean_absolute_difference_as_percent_of_the_mean_size": 1.2, "mean_absolute_difference_in_changes_between_members_as_percent_of_their_mean_size": 7.4}}}, {"quantity": "the adiabatic electron affinity, in eV", "methods_and_checks": ["Single points in PySCF, in a triple-zeta basis with diffuse functions (quadruple zeta for CCSD(T)), on ωB97X-D3(BJ) structures, with a shared spin–orbit shift and, unless the value is vertical, zero-point energy. A member may never have been made. Each ion has the lowest form that any start reached. Other isomers weren't searched for, and may lie lower. The check that follows covers only the members that are marked as within it. On 36 measured adiabatic electron affinities of transition metals' compounds (mostly oxides and carbonyls, with only two halides), ωB97M-V is off by a mean of 0.20 eV (9.8%), which passes the limit of 12% that was set beforehand, as do its trends."], "members": [{"member": "Mo(CO)", "note": "It's within the check. The methods disagree on the spin of Mo(CO)⁻: the doublet is lower in B2GP-PLYP-D3(BJ), by up to 0.11 eV. The relaxed Mo(CO)⁻ is taken as the quartet in every method. In ωB97M-V, Mo(CO)⁻ is a mixture of spins (⟨S²⟩ is 4.20, against 3.75 for a pure quartet), and no energy is corrected for that.", "ωB97M-V": 0.87, "PBE0-D3(BJ)": 0.74, "r²SCAN-D4": 0.76, "B2GP-PLYP-D3(BJ)": 0.78, "CCSD(T)": 1.03}, {"member": "MoCl(CO)", "ωB97M-V": 1.29, "PBE0-D3(BJ)": 1.44, "r²SCAN-D4": 1.48, "B2GP-PLYP-D3(BJ)": 1.31, "CCSD(T)": 1.47}, {"member": "MoCl2(CO)", "note": "The methods disagree on the spin of MoCl2(CO): the triplet is lower in B2GP-PLYP-D3(BJ), by up to 0.05 eV. The relaxed MoCl2(CO) is taken as the quintet in every method.", "ωB97M-V": 2.39, "PBE0-D3(BJ)": 2.45, "r²SCAN-D4": 2.5, "B2GP-PLYP-D3(BJ)": 2.47, "CCSD(T)": 2.56}], "agreement": {"margin": 0.05, "all methods": {"on_each_member's_sign": {"agree": 3, "disagree": 0}, "on_each_pair's_order": {"agree": 3, "disagree": 0}}, "PBE0-D3(BJ) against ωB97M-V": {"on_each_member's_sign": {"agree": 3, "disagree": 0}, "on_each_pair's_order": {"agree": 3, "disagree": 0}, "mean_difference": 0.0267, "mean_absolute_difference_as_percent_of_the_mean_size": 7.5, "mean_absolute_difference_in_changes_between_members_as_percent_of_their_mean_size": 18.4}, "r²SCAN-D4 against ωB97M-V": {"on_each_member's_sign": {"agree": 3, "disagree": 0}, "on_each_pair's_order": {"agree": 3, "disagree": 0}, "mean_difference": 0.0633, "mean_absolute_difference_as_percent_of_the_mean_size": 9.0, "mean_absolute_difference_in_changes_between_members_as_percent_of_their_mean_size": 19.7}, "B2GP-PLYP-D3(BJ) against ωB97M-V": {"on_each_member's_sign": {"agree": 3, "disagree": 0}, "on_each_pair's_order": {"agree": 3, "disagree": 0}, "mean_difference": 0.00333, "mean_absolute_difference_as_percent_of_the_mean_size": 4.2, "mean_absolute_difference_in_changes_between_members_as_percent_of_their_mean_size": 11.2}, "CCSD(T) against ωB97M-V": {"on_each_member's_sign": {"agree": 3, "disagree": 0}, "on_each_pair's_order": {"agree": 3, "disagree": 0}, "mean_difference": 0.17, "mean_absolute_difference_as_percent_of_the_mean_size": 11.2, "mean_absolute_difference_in_changes_between_members_as_percent_of_their_mean_size": 1.3}}}, {"quantity": "the peak of the total cross section for ionisation by electrons, in Å²", "methods_and_checks": ["The binary-encounter-Bethe (BEB) model, on PySCF's Hartree–Fock orbitals with its threshold moved to DFT's ionisation energy, or on G₀W₀'s levels from ωB97X-D3(BJ). Both have core potentials beyond Ne. On 1 measured peak cross section of a transition metal's compound, BEB on Hartree–Fock's levels is off by 0.30 Å² (2.0%), but that is too few to judge."], "members": [{"member": "Mo(CO)", "BEB on Hartree–Fock's levels": 8.84, "BEB on G₀W₀'s levels": 10.9}, {"member": "MoCl(CO)", "BEB on Hartree–Fock's levels": 10.9, "BEB on G₀W₀'s levels": 12.6}, {"member": "MoCl2(CO)", "note": "The methods disagree on the spin of MoCl2(CO): the triplet is lower in B2GP-PLYP-D3(BJ), by up to 0.05 eV. The relaxed MoCl2(CO) is taken as the quintet in every method.", "BEB on Hartree–Fock's levels": 13.3, "BEB on G₀W₀'s levels": 15.4}], "agreement": {"BEB on G₀W₀'s levels against BEB on Hartree–Fock's levels": {"on_each_member's_sign": {"agree": 3, "disagree": 0}, "on_each_pair's_order": {"agree": 3, "disagree": 0}, "mean_difference": 1.95, "mean_absolute_difference_as_percent_of_the_mean_size": 17.7, "mean_absolute_difference_in_changes_between_members_as_percent_of_their_mean_size": 9.0}}}, {"quantity": "the mean static electronic polarisability, in Å³", "methods_and_checks": ["ωB97M-V without its VV10 term, in PySCF, with all electrons in x2c-TZVPPall and diffuse functions. The polarisability is the electronic part alone, from the dipole in small static fields. The check that follows covers only the members that are marked as within it. On 16 measured polarisabilities (of hydrides, halides, three metallocenes and OsO4), ωB97M-V is off by a mean of 0.31 Å³ (3.6%), which passes the limit of 6% that was set beforehand, as do its trends."], "members": [{"member": "Mo(CO)", "ωB97M-V": 12.6}, {"member": "MoCl(CO)", "ωB97M-V": 11.8}, {"member": "MoCl2(CO)", "note": "The methods disagree on the spin of MoCl2(CO): the triplet is lower in B2GP-PLYP-D3(BJ), by up to 0.05 eV. The relaxed MoCl2(CO) is taken as the quintet in every method.", "ωB97M-V": 12.9}]}]}